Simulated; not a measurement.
{"material": "amorphous SiO₂/largely crystalline HfO₂ with an oxide layer of 75% In and 25% Sr", "family": "dipole layers between amorphous silica and largely crystalline hafnia", "design": {"dopant": "In", "codopant": "Sr", "share": 25}, "added_cations_1e14_per_cm2": {"In": 5.44, "Sr": 1.81}, "method": "Learned potentials made this structure. NEP89 quenched the two films, and PET-MAD relaxed them, and then, with every mass set to 25 u, melted the middle of the stack at 5000 K, held it at 3200 K for 4.5 ps, cooled it to 1400 K in 9 ps and then to 100 K, and relaxed it. r²SCAN at 500 eV (PAW, Γ point, dipole correction) then relaxed it for up to 12 steps, towards 0.12 eV/Å. Atoms tagged 0 stayed where the potentials put them, and those tagged 2 moved as one body. The undoped stacks' and crystalline oxides' values were calculated beforehand in the DFT code, with the same PAW files. A threshold shift is the vacuum step of a blank, which is the same stack with a layer of HfO₂, less this stack's.", "check_against_measurements": "This method missed its check: for six elements, differences between mean shifts were 0.32 V off, where 0.25 was allowed and predicting no change gives 0.44. That supports a large change's direction, and not its size. The other quantities are unchecked. No measured shift was compared for In. Measured with Sr alone, in other stacks: the most negative of five caps of unknown dose (Kirsch et al., Applied Physics Letters, 2008), whose shifts were 0.25 to 0.6 V in size (Sivasubramani et al., VLSI Symposium 2007).", "limits": "There is no silicon channel, gate metal or fixed charge, and the layer was put at the interface by hand. The potentials have no explicit long-range electrostatics. PET-MAD's energies favour large dipoles more than r²SCAN's do, so it probably exaggerates differences between layers. The slab's free faces can set its gap. The melt's height is fixed by an assumed volume for each oxide, which the added thickness mostly repeats.", "note": "This is one small glass. Its step scatters from glass to glass by 0.6 to 1.2 V, depending on the layer, so only the mean of many is a prediction. A state's shares are as the DFT code divides it among the atoms, and another division would give other shares.", "zero_of_the_shifts": "The blank only adds HfO₂ to HfO₂, which should shift nothing, yet its vacuum step lies 0.26 ± 0.05 V from that of the stack with no layer, for an unknown cause. So the zero of these shifts is unsure by about that much, and those from the blank were mostly more negative than the measured ones.", "threshold_shift_of_all_cells_V": {"mean": -0.549, "standard_error": 0.076, "cells": 127, "mean_from_the_stack_with_no_layer": -0.278}, "r2SCAN": {"vacuum_step_hafnia_less_silica_eV": -0.794, "slab_gap_eV": 2.859, "highest_filled_state_shares": {"O": 0.94, "Si": 0.0, "Hf": 0.05, "In": 0.0, "Sr": 0.0}, "lowest_empty_state_shares": {"O": 0.55, "Si": 0.05, "Hf": 0.02, "In": 0.38, "Sr": 0.01}, "threshold_shift_V": -0.726, "largest_force_left_eV_per_angstrom": 0.214, "dopants": {"In": {"effective_coordination_number": 4.63, "oxygen_bond_angstrom": 2.116, "share_of_its_oxygens_on_Si": 0.62, "share_of_its_oxygens_on_Hf": 0.33}, "Sr": {"effective_coordination_number": 5.84, "oxygen_bond_angstrom": 2.556, "share_of_its_oxygens_on_Si": 0.5, "share_of_its_oxygens_on_Hf": 0.5}}, "Si_O_Si_bridges": 41, "oxygens_on_one_Si": 14, "O_O_bonds": 0}, "structure_from_the_learned_potentials": {"cell_angstrom": [10.5, 10.5, 29.0], "elements": "O Si O Si O O O Si O O Si Si O O Si Si O Si O Si O O O O O O Si O O Si Si O Si O O O O O O O O O Si O Si Si Si Si O O O O O O O O Si Si O O O O Si Si O O Si O O O O Si O O Hf O Hf O O O O O O O Hf Hf O Hf O O O O O O O O O O O Hf O Hf O O O Hf Hf O Hf O Hf O O O O Hf O O O O O Hf Hf Hf O Hf O Hf O O O O O Hf Hf O Hf Hf Hf O Hf O Hf O In In In O In O O O O O O O In O Sr O O In Sr", "tags": "1001101011100111000101100011100111001000000110010111100010001011001111101211211111111112221221112222222121112221222121212221111122212112222111221111111111111111111", "positions_angstrom": [[6.041, 1.835, 12.452], [8.084, 5.656, 6.615], [2.458, 1.23, 7.811], [2.36, 0.836, 11.677], [4.054, 6.137, 9.956], [4.621, 7.228, 5.52], [2.419, 3.293, 9.815], [8.967, 0.831, 7.199], [5.105, 9.499, 12.945], [5.907, 8.27, 10.659], [2.744, 3.594, 11.34], [7.81, 8.662, 6.816], [7.625, 8.585, 8.45], [8.458, 6.739, 10.649], [3.085, 6.465, 11.222], [6.655, 9.257, 9.604], [8.011, 5.58, 8.243], [2.859, 3.557, 5.782], [8.404, 7.239, 6.288], [10.455, 6.274, 16.534], [5.014, 1.647, 7.258], [9.05, 6.28, 17.403], [9.077, 1.831, 11.366], [6.356, 9.006, 6.184], [0.539, 3.223, 7.98], [4.599, 8.04, 7.983], [5.122, 1.96, 11.149], [9.24, 4.29, 10.261], [3.95, 7.302, 12.263], [5.016, 5.669, 5.934], [3.93, 6.607, 8.41], [7.432, 10.365, 10.539], [1.22, 7.398, 9.207], [2.52, 5.083, 11.883], [9.648, 1.973, 6.251], [4.716, 5.544, 7.512], [1.442, 0.696, 10.334], [10.43, 6.488, 8.967], [6.643, 5.344, 5.85], [5.637, 10.237, 8.773], [2.336, 6.854, 8.167], [2.965, 3.714, 7.393], [6.07, 1.26, 8.405], [7.882, 3.897, 12.544], [5.369, 8.113, 12.221], [10.417, 3.417, 6.461], [4.815, 8.59, 6.454], [7.838, 3.985, 14.272], [9.85, 0.458, 8.494], [9.911, 9.838, 10.912], [8.461, 10.23, 12.992], [3.907, 0.884, 11.089], [1.771, 7.251, 10.734], [3.967, 4.629, 5.187], [7.546, 1.38, 7.757], [0.984, 8.976, 9.059], [8.7, 0.237, 11.487], [3.644, 0.997, 6.669], [3.87, 9.921, 6.239], [9.304, 4.615, 6.23], [4.381, 3.413, 11.608], [1.226, 3.705, 5.478], [9.05, 5.757, 9.507], [9.25, 3.424, 11.658], [8.76, 9.914, 6.411], [3.258, 1.998, 5.422], [0.295, 10.287, 9.63], [6.412, 7.266, 13.128], [5.864, 2.179, 9.739], [10.459, 3.911, 12.58], [2.094, 10.437, 12.971], [2.073, 2.758, 8.346], [7.37, 0.494, 17.858], [3.216, 9.199, 21.991], [4.818, 4.109, 18.576], [6.306, 3.799, 14.772], [1.463, 8.085, 22.277], [1.474, 7.623, 20.132], [3.375, 7.809, 18.038], [0.507, 1.409, 14.947], [2.882, 10.151, 18.887], [8.515, 2.609, 20.129], [0.03, 7.01, 15.138], [8.289, 5.388, 19.871], [1.572, 8.966, 17.884], [3.208, 6.61, 19.68], [1.477, 2.241, 20.03], [10.214, 0.172, 23.38], [8.463, 4.269, 23.806], [4.962, 4.269, 23.813], [4.902, 7.864, 20.159], [8.465, 1.463, 23.754], [1.466, 9.523, 23.803], [4.981, 2.7, 20.171], [3.26, 2.539, 18.052], [6.056, 5.512, 17.861], [10.213, 9.199, 21.99], [8.462, 9.521, 23.805], [4.963, 6.712, 23.756], [3.215, 5.419, 23.382], [10.211, 1.422, 21.795], [3.216, 0.168, 23.382], [1.461, 6.713, 23.748], [7.39, 0.983, 15.277], [1.46, 1.465, 23.752], [10.073, 1.307, 19.707], [1.396, 3.642, 18.116], [2.719, 3.099, 14.744], [6.714, 0.17, 23.382], [3.216, 3.949, 21.991], [8.462, 2.834, 22.28], [5.036, 9.973, 16.733], [6.71, 3.95, 21.992], [3.215, 1.422, 21.8], [4.964, 9.52, 23.809], [5.909, 1.19, 16.533], [6.708, 6.673, 21.8], [9.277, 9.608, 16.539], [6.711, 9.201, 21.99], [8.377, 0.117, 19.999], [10.213, 6.671, 21.795], [8.462, 8.084, 22.279], [6.712, 5.418, 23.384], [9.972, 6.365, 19.566], [4.956, 5.366, 20.114], [8.5, 9.339, 18.427], [6.713, 8.187, 18.2], [4.84, 9.136, 18.497], [1.466, 4.271, 23.805], [3.215, 6.672, 21.798], [4.967, 1.463, 23.758], [5.209, 0.241, 19.654], [8.465, 6.71, 23.749], [3.38, 1.363, 19.697], [6.703, 6.482, 19.608], [10.215, 3.947, 21.99], [4.964, 8.082, 22.281], [1.465, 2.833, 22.278], [10.215, 5.419, 23.379], [1.874, 9.737, 16.114], [6.853, 1.528, 19.63], [0.051, 9.974, 18.858], [4.963, 2.832, 22.282], [6.712, 1.424, 21.798], [4.609, 3.106, 13.884], [0.61, 3.482, 14.51], [6.521, 0.193, 13.624], [4.656, 1.25, 14.845], [2.556, 0.832, 14.944], [6.116, 2.635, 17.916], [2.105, 2.39, 12.195], [0.601, 4.749, 19.45], [0.632, 4.699, 16.435], [8.224, 5.564, 14.387], [2.999, 5.033, 18.389], [0.761, 7.086, 17.752], [9.329, 1.231, 16.19], [8.965, 3.132, 15.027], [7.017, 6.774, 16.095], [10.366, 2.177, 17.85], [8.567, 7.92, 19.999], [7.95, 6.169, 12.455], [0.121, 9.228, 14.35]]}, "structure_after_r2SCAN": {"cell_angstrom": [10.5, 10.5, 29.0], "elements": "O Si O Si O O O Si O O Si Si O O Si Si O Si O Si O O O O O O Si O O Si Si O Si O O O O O O O O O Si O Si Si Si Si O O O O O O O O Si Si O O O O Si Si O O Si O O O O Si O O Hf O Hf O O O O O O O Hf Hf O Hf O O O O O O O O O O O Hf O Hf O O O Hf Hf O Hf O Hf O O O O Hf O O O O O Hf Hf Hf O Hf O Hf O O O O O Hf Hf O Hf Hf Hf O Hf O Hf O In In In O In O O O O O O O In O Sr O O In Sr", "tags": "1001101011100111000101100011100111001000000110010111100010001011001111101211211111111112221221112222222121112221222121212221111122212112222111221111111111111111111", "positions_angstrom": [[5.996, 1.843, 12.442], [8.084, 5.656, 6.615], [2.458, 1.23, 7.811], [2.408, 0.903, 11.54], [4.068, 6.136, 9.947], [4.621, 7.228, 5.52], [2.411, 3.369, 9.785], [8.967, 0.831, 7.199], [5.025, 9.629, 12.802], [5.909, 8.282, 10.618], [2.785, 3.653, 11.303], [7.81, 8.662, 6.816], [7.625, 8.585, 8.45], [8.48, 6.787, 10.622], [3.135, 6.491, 11.231], [6.671, 9.274, 9.596], [8.011, 5.58, 8.243], [2.859, 3.557, 5.782], [8.404, 7.239, 6.288], [10.75, 6.547, 16.18], [5.014, 1.647, 7.258], [9.462, 6.544, 17.196], [9.024, 1.87, 11.417], [6.356, 9.006, 6.184], [0.539, 3.223, 7.98], [4.599, 8.04, 7.983], [5.154, 2.023, 11.101], [9.161, 4.289, 10.223], [4.051, 7.285, 12.258], [5.016, 5.669, 5.934], [3.93, 6.607, 8.41], [7.473, 10.388, 10.481], [1.225, 7.397, 9.216], [2.556, 5.12, 11.9], [9.648, 1.973, 6.251], [4.716, 5.544, 7.512], [1.439, 0.774, 10.234], [10.43, 6.488, 8.967], [6.643, 5.344, 5.85], [5.637, 10.237, 8.773], [2.336, 6.854, 8.167], [2.965, 3.714, 7.393], [6.07, 1.26, 8.405], [7.902, 4.0, 12.578], [5.4, 8.214, 12.195], [10.417, 3.417, 6.461], [4.815, 8.59, 6.454], [7.874, 4.13, 14.31], [9.85, 0.458, 8.494], [9.951, 9.915, 10.958], [8.393, 10.183, 12.968], [3.919, 0.992, 10.904], [1.815, 7.274, 10.734], [3.967, 4.629, 5.187], [7.546, 1.38, 7.757], [0.984, 8.976, 9.059], [8.675, 0.267, 11.505], [3.644, 0.997, 6.669], [3.87, 9.921, 6.239], [9.304, 4.615, 6.23], [4.426, 3.492, 11.523], [1.226, 3.705, 5.478], [9.041, 5.765, 9.504], [9.211, 3.473, 11.648], [8.76, 9.914, 6.411], [3.258, 1.998, 5.422], [0.296, 10.299, 9.626], [6.547, 7.543, 13.114], [5.933, 2.221, 9.707], [10.489, 4.013, 12.439], [2.208, 10.473, 12.807], [2.073, 2.758, 8.346], [8.087, 1.029, 17.448], [3.745, 9.579, 21.536], [5.418, 4.528, 18.063], [6.346, 3.869, 14.804], [1.993, 8.465, 21.821], [2.023, 8.04, 19.634], [3.848, 8.085, 17.572], [0.578, 1.568, 14.574], [3.439, 10.461, 18.485], [9.091, 3.031, 19.653], [-0.019, 7.152, 14.735], [8.79, 5.693, 19.576], [2.032, 9.217, 17.626], [3.706, 6.901, 19.224], [2.034, 2.622, 19.55], [10.743, 0.552, 22.924], [8.992, 4.649, 23.35], [5.491, 4.649, 23.358], [5.367, 8.244, 19.689], [8.995, 1.843, 23.299], [1.995, 9.903, 23.348], [5.51, 3.024, 19.722], [3.842, 2.871, 17.565], [6.579, 6.008, 17.416], [10.742, 9.579, 21.535], [8.992, 9.901, 23.35], [5.492, 7.092, 23.301], [3.744, 5.799, 22.926], [10.74, 1.802, 21.34], [3.745, 0.548, 22.927], [1.99, 7.093, 23.293], [7.536, 1.394, 14.944], [1.989, 1.845, 23.297], [10.61, 1.706, 19.244], [1.97, 3.998, 17.666], [2.815, 3.278, 14.622], [7.243, 0.55, 22.926], [3.745, 4.329, 21.535], [8.991, 3.214, 21.824], [5.911, 9.943, 16.129], [7.239, 4.33, 21.537], [3.745, 1.802, 21.344], [5.493, 9.9, 23.354], [6.217, 1.494, 16.378], [7.238, 7.053, 21.344], [9.445, 9.729, 16.15], [7.24, 9.581, 21.534], [8.866, 0.526, 19.656], [10.742, 7.051, 21.34], [8.992, 8.464, 21.824], [7.241, 5.798, 22.928], [10.444, 6.625, 19.166], [5.483, 5.703, 19.667], [8.996, 9.71, 18.128], [7.248, 8.59, 17.977], [5.324, 9.386, 17.95], [1.996, 4.651, 23.35], [3.744, 7.052, 21.343], [5.496, 1.843, 23.303], [5.769, 0.795, 18.521], [8.994, 7.09, 23.294], [3.914, 1.735, 19.21], [7.238, 6.835, 19.193], [10.744, 4.327, 21.535], [5.493, 8.462, 21.825], [1.994, 3.213, 21.823], [10.744, 5.799, 22.923], [2.117, 9.91, 15.809], [7.434, 2.003, 19.207], [0.511, 10.351, 18.421], [5.492, 3.212, 21.827], [7.241, 1.804, 21.343], [4.728, 3.2, 13.803], [0.721, 3.688, 14.34], [6.449, 0.168, 13.722], [4.732, 1.406, 14.894], [2.632, 1.049, 14.711], [6.766, 3.102, 17.508], [2.155, 2.43, 12.133], [1.322, 5.19, 19.046], [1.008, 5.035, 16.076], [8.152, 5.726, 14.372], [3.589, 5.381, 17.83], [1.169, 7.432, 17.237], [9.496, 1.455, 15.887], [9.139, 3.445, 15.027], [7.637, 7.601, 15.743], [10.964, 2.542, 17.41], [9.15, 8.254, 19.616], [8.039, 6.328, 12.465], [0.258, 9.395, 14.048]]}, "run_times": ["melt and quench of 2 cells with the learned potential PET-MAD, 64 runs (163 atoms): 2,027 to 4,912 s each on 4 vCPUs (AMD EPYC, Intel Xeon).", "r²SCAN relaxation, 127 runs (163 atoms): 136 to 1,043 s each on 16 vCPUs (AMD EPYC, Intel Xeon).", "HSE06 single point, 4 runs (163 atoms): 420 to 833 s each on 16 vCPUs (AMD EPYC, Intel Xeon)."]}